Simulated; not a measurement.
{"formula": "TiO2", "space_group": "I4_1/amd", "property": "phonon-limited carrier mobility", "of": {"carriers": "holes"}, "method": {"name": "Iterated Boltzmann equation with all phonons and electron–phonon matrix elements in PBEsol at the structure given, dipoles and quadrupoles included, on bands that our own script fitted to HSE06's, without spin–orbit coupling", "program": "ABINIT 10.8.3, and our DFT code for HSE06's bands", "known_error": "It leaves out defects, dopants, polarons and two-phonon scattering, and in our tests ten mobilities of crystals without oxygen came out 0.7 to 3.2 times those measured, and those of KTaO₃'s and anatase's electrons, which lie in bands of d states, five and eight times."}, "notes": ["The conductivity mass is the harmonic mean over three axes.", "Values without an axis are means over directions.", "The acoustic phonons' share is that of the resistivity's mean over directions, on the coarser mesh of wavevectors.", "The remaining notes are on the crystal's structure and ground state.", "The gap in r²SCAN is typically 20 to 30% too narrow, by our tests."], "caution": "Some of these results are doubtful; see the notes after them.", "structure": {"origin_choice": 2, "cell": {"a": 3.778, "c": 9.584}, "sites": [["Ti", "4a", 0, 0.75, 0.125], ["O", "8e", 0, 0.25, 0.0823]], "relaxed_in": "r²SCAN", "starting_structure": "a measured one from the Crystallography Open Database"}, "values": {"drift_mobility_300K_cm2_per_V_s": 22, "drift_mobility_by_axis_300K_cm2_per_V_s": {"a": 17, "c": 33}, "weighted_mobility_300K_cm2_per_V_s": 180, "diffusion_coefficient_300K_cm2_per_s": 0.57, "momentum_relaxation_time_300K_fs": 22, "acoustic_branches_share_of_resistance_to_nearest_5_percent": 0, "conductivity_mass_300K_in_electron_masses": 1.8, "conductivity_mass_by_axis_300K_in_electron_masses": {"a": 2.3, "c": 1.2}, "density_of_states_mass_of_all_valleys_300K_in_electron_masses": 4.0, "effective_density_of_states_300K_1e19_per_cm3": 20, "modelled_seebeck_coefficient_at_1e18_per_cm3_300K_microvolt_per_K": 610, "modelled_highest_power_factor_300K_microwatt_per_cm_K2": 16, "electronic_permittivity": 5.4, "static_permittivity": 52.6, "highest_phonon_energy_meV": 112}, "measured": ["The measured static permittivity is 22.7, along c (quoted by Arrigoni and Madsen, arXiv:1912.07260, 2019).", "The measured static permittivity is 45.1, in the basal plane (quoted by Arrigoni and Madsen, arXiv:1912.07260, 2019).", "The measured electronic permittivity is 5.41, along c (quoted by Arrigoni and Madsen, arXiv:1912.07260, 2019).", "The measured electronic permittivity is 5.82, in the basal plane (quoted by Arrigoni and Madsen, arXiv:1912.07260, 2019).", "A static permittivity can change greatly with temperature where a phonon is soft."], "ground_state": {"method": "r²SCAN", "program": "our DFT code", "energy_above_hull_meV_per_atom": 0, "magnetic_order": "none"}, "notes_on_the_results": {"notes": ["The power factor isn't converged with the carriers' mesh of wavevectors.", "The holes lie in four valleys near k = (0.44, 0.44, 0) in the cell's reciprocal vectors. The band's next maximum is 0.11 eV further from the gap, in one valley at the zone-boundary point k = (0, 0, 1) in the cell's reciprocal vectors. HSE06 can misplace one valley against another by 0.1 eV, which could change the mobility severalfold. The valleys' places and number are PBEsol's.", "The permittivities are PBEsol's, with its gap widened by 1.50 eV, as much as HSE06 widens it between PBEsol's edges. 1/ε∞ − 1/ε₀, together with the polar phonons' energy, sets how strongly those of long wavelength scatter. At shorter wavelengths the scattering keeps more of PBEsol's own screening.", "The Seebeck coefficient and the power factor are from a model with these carriers alone, in which the conductivity is a power of the energy, fitted to the Boltzmann equation's solution. The power factor is the highest within the doping that the model covers, at about 2 × 10²⁰ per cm³. The model leaves out scattering by dopants, screening by their carriers, and phonon drag. In our tests on 19 samples of seven crystals, within the doping that it covers, it gave 0.3 to 1.4 times the measured Seebeck coefficients, and typically 0.8 times. It gave 1.2 to 6 times four measured power factors. Whether a crystal with so wide a gap can be doped that far isn't calculated. With a third as many wavevectors the power factor is 30% higher, so it isn't converged and is probably too high.", "With PBEsol's own bands (conductivity mass 1.8 mₑ) and electronic permittivity (6.6), the mobility would be about the same. With a third as many wavevectors for the carriers, the mobility is 2% higher. That is for the mean. The coarser mesh gives 16 in the basal plane and 37 along c.", "So large a static permittivity rests on soft harmonic phonons, in a functional that didn't relax the structure, and may be far off. Seven such crystals got 0.5 to 4.7 times their measured values, and typically 1.2 times."]}, "run_times": {"this_property": ["ABINIT, PBEsol search for band valleys with its ground state (6 atoms): 4.9 min on 32 vCPUs (AMD EPYC).", "ABINIT, PBEsol DFPT electron–phonon coupling with its ground state and iterative Boltzmann mobilities (6 atoms, 4×4×4 q-mesh, k-meshes up to 18×18×18 near the band edge): 92 min on 60 vCPUs (AMD EPYC)."]}}